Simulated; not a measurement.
{"formula": "Nb3Sb2Te5", "space_group": "I-43m", "property": "infrared spectrum", "method": {"name": "r²SCAN, from the harmonic vibrations at Γ and the Born charges", "program": "dft", "known_error": "In our tests of r²SCAN on 200 measured infrared and Raman lines of 41 crystals, half of the frequencies were within 1.6% and nine in ten within 7%, soft ones worst, but no intensity was compared with a measurement."}, "notes": ["Only a few kinds of bond are examined in naming a mode's motion, so it may also stretch others.", "The lines are at their harmonic, transverse frequencies. Stability away from Γ wasn't calculated. Intensities are areas, averaged over directions and for a mole of the formula as it's written. A relative one has the largest as 100, and is null where symmetry forbids the line. Only the main shares of the kinetic energy are given.", "The values leave out spin–orbit coupling."], "caution": "The crystal's structure or ground state is in some doubt; see the notes after the results.", "structure": {"cell": {"a": 9.892}, "sites": [["Nb", "12e", 0.3429, 0, 0], ["Sb", "8c", 0.1659, 0.1659, 0.1659], ["Te", "8c", 0.3368, 0.3368, 0.3368], ["Te", "12d", 0.25, 0.5, 0]], "relaxed_in": "r²SCAN", "starting_structure": "a calculated one from the Materials Project"}, "values": {"infrared_active_lines": 9, "strongest_line_cm-1": 223, "its_intensity_km_per_mol": 723, "total_intensity_km_per_mol": 1241, "highest_polar_longitudinal_frequency_cm-1": 232, "lines": [{"frequency_cm-1": 73, "symmetry": "A1", "relative_intensity": null, "raman_active": true, "kinetic_energy": "Sb 50%, Te 50%"}, {"frequency_cm-1": 98, "symmetry": "T1", "relative_intensity": null, "raman_active": false, "kinetic_energy": "Te 73%, Sb 15%"}, {"frequency_cm-1": 108, "symmetry": "T1", "relative_intensity": null, "raman_active": false, "kinetic_energy": "Te 88%"}, {"frequency_cm-1": 111, "symmetry": "T2", "relative_intensity": 10, "raman_active": true, "kinetic_energy": "Te 68%, Sb 23%"}, {"frequency_cm-1": 115, "symmetry": "T1", "relative_intensity": null, "raman_active": false, "kinetic_energy": "Te 60%, Sb 35%"}, {"frequency_cm-1": 118, "symmetry": "T2", "relative_intensity": 0, "raman_active": true, "kinetic_energy": "Te 73%, Sb 21%"}, {"frequency_cm-1": 119, "symmetry": "E", "relative_intensity": null, "raman_active": true, "kinetic_energy": "Te 52%, Sb 31%, Nb 16%"}, {"frequency_cm-1": 127, "symmetry": "A2", "relative_intensity": null, "raman_active": false, "kinetic_energy": "Te 100%", "motion": "stretches Nb–Te"}, {"frequency_cm-1": 128, "symmetry": "E", "relative_intensity": null, "raman_active": true, "kinetic_energy": "Te 54%, Sb 46%"}, {"frequency_cm-1": 130, "symmetry": "T2", "relative_intensity": 20, "raman_active": true, "kinetic_energy": "Te 74%, Nb 16%"}, {"frequency_cm-1": 145, "symmetry": "T1", "relative_intensity": null, "raman_active": false, "kinetic_energy": "Te 62%, Sb 29%"}, {"frequency_cm-1": 147, "symmetry": "T2", "relative_intensity": 0, "raman_active": true, "kinetic_energy": "Sb 58%, Te 36%"}, {"frequency_cm-1": 150, "symmetry": "T2", "relative_intensity": 9, "raman_active": true, "kinetic_energy": "Te 91%"}, {"frequency_cm-1": 154, "symmetry": "T2", "relative_intensity": 0, "raman_active": true, "kinetic_energy": "Te 54%, Sb 45%"}, {"frequency_cm-1": 170, "symmetry": "E", "relative_intensity": null, "raman_active": true, "kinetic_energy": "Te 83%, Sb 16%", "motion": "stretches Nb–Te"}, {"frequency_cm-1": 176, "symmetry": "A1", "relative_intensity": null, "raman_active": true, "kinetic_energy": "Te 50%, Sb 49%"}, {"frequency_cm-1": 199, "symmetry": "T2", "relative_intensity": 12, "raman_active": true, "kinetic_energy": "Nb 77%, Te 20%", "motion": "stretches Nb–Te"}, {"frequency_cm-1": 214, "symmetry": "T1", "relative_intensity": null, "raman_active": false, "kinetic_energy": "Nb 82%", "motion": "stretches Nb–Te and Nb–Sb"}, {"frequency_cm-1": 223, "symmetry": "T2", "relative_intensity": 100, "raman_active": true, "kinetic_energy": "Nb 74%", "motion": "stretches Nb–Te and Nb–Sb"}, {"frequency_cm-1": 224, "symmetry": "T1", "relative_intensity": null, "raman_active": false, "kinetic_energy": "Nb 84%", "motion": "stretches Nb–Te"}, {"frequency_cm-1": 229, "symmetry": "T2", "relative_intensity": 19, "raman_active": true, "kinetic_energy": "Nb 85%", "motion": "stretches Nb–Te"}, {"frequency_cm-1": 238, "symmetry": "E", "relative_intensity": null, "raman_active": true, "kinetic_energy": "Nb 83%", "motion": "stretches Nb–Te"}, {"frequency_cm-1": 246, "symmetry": "A1", "relative_intensity": null, "raman_active": true, "kinetic_energy": "Nb 99%", "motion": "stretches Nb–Te"}]}, "ground_state": {"method": "r²SCAN", "program": "dft", "energy_above_hull_meV_per_atom": 6, "magnetic_order": "none"}, "notes_on_the_results": {"notes": ["By symmetry, the optical modes are 3A1 + 4E, seen in Raman spectra alone; 9T2, seen in both Raman and infrared spectra; and A2 + 6T1, seen in neither.", "The Born charges, as means over directions and each element's atoms, are −2.94 for Nb, 2.41 for Sb and 0.80 for Te. A line's dipole needn't follow from the mean Born charges, since their principal values run from −0.47 to 2.11 for Te. A flat surface's strongest phonon polariton, at which the permittivity is −1, lies at 232 cm⁻¹.", "The remaining notes are on the crystal's structure and ground state.", "Without spin–orbit coupling, a narrow gap in r²SCAN of a compound of Sb, Te, Hg or Tl can be too wide as well as too narrow."]}, "run_times": {"this_property": ["r²SCAN DFPT Γ-point phonons, permittivity and Born charges with their ground state (20 atoms, 4×4×4 k-mesh, further k-points of its own for the field's response): 3.5 min on 16 vCPUs (AMD EPYC)."]}}